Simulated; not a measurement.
{"formula": "ScCu2", "space_group": "I4/mmm", "property": "relaxed structure and ground state", "method": {"name": "BLYP", "program": "dft", "in_general": "The crystal is relaxed with density functional theory in a plane-wave PAW code, using BLYP, a GGA functional, with spin. DFT starts from a learned potential's guess (PET-MAD or PET-OMat) where that lies near the starting structure, and from the starting structure too where the guess goes far. A few collinear magnetic orders are tried wherever a moment survives, and the relaxation keeps the starting symmetry unless such an order lowers it. All this is at 0 K, for perfectly ordered crystals, without zero-point energy, spin–orbit coupling, a Hubbard U or long-range dispersion forces."}, "values": {"volume_Å3_per_atom": 15.98, "density_g_per_cm3": 5.96, "formation_energy_eV_per_atom": -0.331, "band_gap_eV": 0.0, "magnetic_order": "none"}, "structure": {"cell": {"a": 3.389, "c": 8.352}, "sites": [["Sc", "2a", 0, 0, 0], ["Cu", "4e", 0, 0, 0.3302]], "relaxed_in": "BLYP", "starting_structure": "a calculated one from the Materials Project", "before_relaxation": {"space_group": "I4/mmm", "cell": {"a": 3.276, "c": 8.326}, "sites": [["Sc", "2a", 0, 0, 0], ["Cu", "4e", 0, 0, 0.3262]]}}, "notes_on_the_results": {"notes": ["Relaxed ScCu₂: space group I4/mmm, 3 atoms in the primitive cell, 15.98 Å³ per atom, 5.96 g/cm³", "Neighbours: Sc has 10 Cu (2 at 2.76 and 8 at 2.78 Å) and 4 Sc at 3.39 Å. Cu has 5 Cu (4 at 2.75 and 1 at 2.84 Å) and 5 Sc (1 at 2.76 and 4 at 2.78 Å).", "Formation energy: −0.331 eV per atom, from hcp Sc (space group P6_3/mmc) and fcc Cu (space group Fm-3m).", "Magnetism: no moments. No lower state came from starting with parallel spins.", "Band gap (BLYP): none, so it is a metal. The density of states at the Fermi level, averaged over about 0.1 eV, is 0.41 per eV per atom."]}, "run_times": {"this_calculation": ["BLYP single point, 4 runs (3 atoms): from 3 s (200 k-points, spin-polarised) to 4 s (864 k-points, spin-polarised, light settings) on 4 vCPUs (AMD EPYC), summing to 14 s.", "BLYP relaxation, 2 runs (3 atoms): 5 s (864 k-points, 8 steps) and 11 s (4,608 k-points, 5 steps) on 4 vCPUs (AMD EPYC).", "BLYP single point with band energies (3 atoms, 864 k-points, bands at 387 k-points): 5 s on 4 vCPUs (AMD EPYC).", "Together these used 2.3 vCPU-minutes."]}}